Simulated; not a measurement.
{"formula": "Ca2Zn5Ge3", "space_group": "P-4m2", "property": "relaxed structure and formation energy", "method": {"name": "r²SCAN", "program": "dft", "known_error": "On alloys and other crystals with few anions or none in our tests, it missed measured formation enthalpies by 0.05 eV per atom and volumes by 1.5% on average. Its competing phases and elements may have used any of our builds. Put on one zero, their energies agreed within 0.13 meV per atom in nine of ten, but about one magnetic run in fifty ended in another state."}, "notes": ["A learned potential took the relaxation's first steps, and DFT finished it. No distortion of lower symmetry was looked for, except any that an order of spins or orbitals brings, so the crystal may be unstable against one.", "The hull is built from a list of measured and predicted phases of these elements, in the same method. Most of those were relaxed by a learned potential and then loosely by DFT, which in a few left the potential's cell as it was.", "The states at the Fermi level are averaged over about 0.1 eV.", "A label such as Zn1 counts that element's sites, in the structure's order.", "The formation energy is relative to fcc Ca, hcp Zn and diamond Ge."], "values": {"formation_energy_eV_per_atom": -0.266, "energy_above_hull_meV_per_atom": 135, "cohesive_energy_eV_per_atom": 2.58, "band_gap_eV": 0.0, "states_at_fermi_level_per_eV_per_atom": 0.33, "unenhanced_sommerfeld_coefficient_mJ_per_K2_per_mol_of_atoms": 0.77, "density_g_per_cm3": 5.38, "volume_Å3_per_atom": 19.3, "magnetic_order": "none", "dimensions_of_bonding": 3, "is_polar": false, "nearest_neighbours_Å": {"Zn–Ge": 2.47, "Zn–Zn": 2.54, "Ge–Ge": 2.6, "Ca–Zn": 3.23}, "neighbours": {"Ca": "10 Zn (4 at 3.23, 4 at 3.36 and 2 at 3.48 Å) and 6 Ge (4 at 3.25 and 2 at 3.48 Å)", "Zn1 and Zn2": "8 Zn (4 at 2.54 and 4 at 3.00 Å) and 4 Ca at 3.36 Å [distorted cuboctahedron]", "Zn3": "8 Ge (4 at 2.60 and 4 at 3.00 Å) and 4 Ca at 3.48 Å", "Zn4": "1 Ge at 2.47 Å, 4 Zn at 2.54 Å and 4 Ca at 3.23 Å", "Ge1": "4 Ge at 2.60 Å, 4 Zn at 3.00 Å and 4 Ca at 3.48 Å", "Ge2": "3 Zn (1 at 2.47 and 2 at 2.60 Å), 2 Ge at 2.60 Å and 4 Ca at 3.25 Å"}, "lowest_mixture_of_other_formulas": [{"formula": "Ca2Zn6Ge3", "space_group": "P-62m", "share_of_atoms": 0.825, "formation_energy_eV_per_atom": -0.373, "structure_is_from": "OQMD"}, {"formula": "CaZnGe", "space_group": "P6_3/mmc", "share_of_atoms": 0.15, "formation_energy_eV_per_atom": -0.624, "structure_is_from": "the Materials Project"}, {"formula": "Ge", "share_of_atoms": 0.025}], "energy_above_that_mixture_meV_per_atom": 135}, "structure": {"cell": {"a": 4.238, "c": 10.743}, "sites": [["Ca", "2g", 0, 0.5, 0.2425], ["Zn", "1a", 0, 0, 0], ["Zn", "1b", 0.5, 0.5, 0], ["Zn", "1c", 0.5, 0.5, 0.5], ["Zn", "2g", 0, 0.5, 0.8704], ["Ge", "1d", 0, 0, 0.5], ["Ge", "2g", 0, 0.5, 0.6404]], "relaxed_in": "r²SCAN", "before_relaxation": {"source": "a calculated one from the Alexandria database", "space_group": "P-4m2", "cell": {"a": 4.254, "c": 11.027}, "sites": [["Ca", "2g", 0, 0.5, 0.2432], ["Zn", "1a", 0, 0, 0], ["Zn", "1b", 0.5, 0.5, 0], ["Zn", "1c", 0.5, 0.5, 0.5], ["Zn", "2g", 0, 0.5, 0.8678], ["Ge", "1d", 0, 0, 0.5], ["Ge", "2g", 0, 0.5, 0.6415]]}}, "notes_on_the_results": {"notes": ["Another structure of this formula, one from Alexandria in space group Ibam, lies 125 meV per atom below the crystal. That structure has a formation energy of −0.392 eV per atom and 18.6 Å³ per atom, and is listed with 20 atoms in its primitive cell. On its own mesh of k-points, that structure's gap is zero in r²SCAN.", "No lower state came from starting with parallel spins."]}, "run_times": {"relaxation_and_ground_state": ["The learned potential PET-MAD, first guess at the structure, which DFT may not use (10 atoms): 13 s on 4 vCPUs (Intel Xeon).", "r²SCAN single point, 5 runs (10 atoms): from 15 s (192 k-points, light settings) to 30 s (432 k-points) on 4 vCPUs (Intel Xeon), summing to 2.0 min.", "r²SCAN relaxation (10 atoms, 196 k-points, 5 steps): 24 s on 4 vCPUs (Intel Xeon).", "r²SCAN relaxation (10 atoms, 432 k-points, 5 steps): 20 s on 16 vCPUs (Intel Xeon).", "r²SCAN single point with band energies (10 atoms, 256 k-points, bands at 115 k-points): 17 s on 16 vCPUs (Intel Xeon).", "Together these used 20 vCPU-minutes."]}}